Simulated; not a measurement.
{"material": "amorphous As₁₈Sb₁₁Sn₈Se₆₃", "nominal_atomic_percent": {"As": 18.0, "Sb": 11.0, "Se": 63.0, "Sn": 8.0}, "how_its_cells_were_made": "A learned potential (a NEP) cooled 6 melts of about 100 atoms (starting temperature 1200 K) at 0.7 K/ps, under 0.3 GPa, and another, PET-MAD, annealed them. VASP, in r²SCAN+rVV10 without spin, then relaxed each glass's atoms and volume at 0 K. The melts were cooled under a load, which was chosen to bring six trial glasses near their measured densities. So fast a quench leaves more disorder than a real glass has, and the composition may really crystallise or unmix.", "cells": 6, "density": {"method": "The volume that VASP's r²SCAN+rVV10 gave after the learned potential's quench.", "known_error": "It was about 4% under the measured density in 32 chalcogenide glasses and films.", "g_per_cm3": 4.8}, "thermal_conductivity": {"method": "Calculated by the harmonic theory of Allen and Feldman, in r²SCAN+rVV10 without spin, by our plane-wave PAW DFT code. That relaxed each cell's atoms again at its volume, to 0.003 eV/Å, and found its force constants by perturbation theory, at 300 eV and Γ. They were interpolated to 4×4×4 wavevectors, with the long-ranged forces of the Born charges. A mode's diffusivity sums its couplings to the others by the heat flux, and we gave that sum's delta function a Gaussian's standard deviation of 0.34 to 0.38 meV, which is four spacings of the lower half of the modes. The modes have Bose–Einstein statistics, and the structure is frozen at every temperature. Anharmonicity, the long free paths of sound waves, any electrons' heat and a film's interfaces are left out.", "known_error": "It usually reads low, and it failed its check on changes. For about 35 chalcogenide glasses and films at room temperature, it gave a median of about 0.75 of the measured value, and 0.6 to 1.15 for eight in ten. Most bulk selenides read about 0.7, as did Ge₂Sb₂Te₅, the best-measured film, while one laboratory's films and two Te-rich glasses mostly read high. It followed the changes among bulk Ge–Ga–Se glasses, but among like tellurides it did worse than assuming none. Other temperatures are unchecked, and many such glasses soften or crystallise below 600 K.", "numerical_tests": "In tests on about ten chalcogenide cells, another k-point moved the value at 300 K by up to 4%, and the recommended 500 eV by about 1% at most. Leaving out the Born charges' forces lowered it by 2 to 6%. VASP's force constants, with our own sum, gave 7% more in one cell. Twice the atoms moved GeSe₂'s by −1 ± 3%.", "cautions": ["Some of these results are doubtful; see the notes after them."], "at_300_k_w_per_m_k": 0.153, "its_standard_error_over_the_cells": 0.003, "by_cell_at_300_k_w_per_m_k": {"1": 0.156, "2": 0.155, "3": 0.14, "4": 0.155, "5": 0.149, "6": 0.162}, "thermal_diffusivity_at_300_k_mm2_per_s": 0.115, "by_temperature_w_per_m_k": {"100 K": 0.137, "150 K": 0.146, "200 K": 0.15, "250 K": 0.152, "300 K": 0.153, "400 K": 0.154, "500 K": 0.154, "600 K": 0.155}, "notes_on_the_results": {"cautions": ["In cell 1, some interpolated modes away from Γ are imaginary, and are left out."]}}, "minimum_thermal_conductivity": {"method": "Cahill and Pohl's formula, for comparison, with the speeds of sound from Voigt's averages of VASP's r²SCAN+rVV10 elastic constants. For those a learned potential proposed how the ions follow a strain.", "known_error": "It reads high. For about 35 chalcogenides, the value at 300 K was a median 1.3 times the measured one, and 1.1 to 2.1 for eight in ten. Such cells' Young's moduli average about 14% under the measured ones, so the speeds are probably a little low.", "longitudinal_and_transverse_speeds_km_per_s": [2.22, 1.2], "at_300_k_w_per_m_k": 0.26, "at_high_temperature_w_per_m_k": 0.27}, "thermodynamics": {"method": "Our harmonic sums over the same r²SCAN+rVV10 modes of our DFT code, at constant volume.", "known_error": "They weren't checked against measurements. They leave out anharmonicity, expansion, the glass transition and the configurational entropy.", "heat_capacity_j_per_g_k": {"100 K": 0.211, "150 K": 0.247, "200 K": 0.264, "250 K": 0.272, "300 K": 0.277, "400 K": 0.283, "500 K": 0.285, "600 K": 0.286}, "vibrational_entropy_at_300_k_j_per_k_and_mole_of_atoms": 43.1, "zero_point_energy_mev_per_atom": 24.2}, "vibrations": {"method": "Our sums over the same harmonic r²SCAN+rVV10 modes and Allen–Feldman diffusivities of our DFT code, with the cells pooled. A participation ratio is 1 where all atoms share a mode's energy equally.", "known_error": "They weren't checked against measurements. In four cells of various glasses, VASP's wavenumbers agreed within about 5 cm⁻¹ (root mean square). So small a cell describes the lowest band poorly, and overstates a localised mode's participation ratio.", "columns": ["per cent of the modes", "their mean diffusivity in mm²/s", "per cent of the conductivity at 300 K", "their mean participation ratio at Γ", "per cent of the infrared intensity at Γ, by the Born charges of every cell"], "by_wavenumber_per_cm": {"0 to 20": [2.7, 0.436, 10.8, 0.39, 0.2], "20 to 40": [9.3, 0.279, 23.5, 0.49, 1.5], "40 to 60": [12.0, 0.196, 21.4, 0.49, 3.4], "60 to 80": [11.8, 0.146, 15.6, 0.46, 5.1], "80 to 100": [10.3, 0.104, 9.7, 0.39, 6.0], "100 to 120": [7.6, 0.07, 4.7, 0.31, 4.9], "120 to 140": [5.1, 0.038, 1.7, 0.19, 4.6], "140 to 160": [2.8, 0.028, 0.7, 0.1, 5.9], "160 to 180": [4.6, 0.042, 1.6, 0.14, 13.9], "180 to 200": [6.0, 0.045, 2.3, 0.18, 16.4], "200 to 220": [8.1, 0.049, 3.3, 0.22, 16.6], "220 to 240": [8.1, 0.042, 2.8, 0.2, 11.6], "240 to 260": [7.4, 0.026, 1.5, 0.14, 6.7], "260 to 280": [3.8, 0.013, 0.4, 0.08, 2.8], "280 to 300": [0.3, 0.006, 0.0, 0.04, 0.4]}}, "run_times": ["r²SCAN+rVV10 relaxation, perturbation theory with a field and Allen–Feldman sums in our DFT code, 6 runs (97 to 103 atoms): 943 to 1,399 s each on 16 vCPUs (AMD EPYC)."]}